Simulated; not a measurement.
{"formula": "AgTeBr", "space_group": "P2_1/m", "property": "relaxed structure and formation energy", "method": {"name": "r²SCAN+rVV10", "program": "dft", "known_error": "On layered crystals in our tests, it missed measured formation enthalpies by 0.08 eV per atom and volumes by 1.9% on average. Its competing phases and elements may have used any of our builds. Put on one zero, their energies agreed within 0.13 meV per atom in nine of ten, but about one magnetic run in fifty ended in another state."}, "notes": ["The values with spin–orbit coupling rest on a further run, with no atom moved. All the others leave it out.", "The hull is built from a list of measured and predicted phases of these elements, in the same method. Most of those were relaxed by a learned potential and then loosely by DFT, which in a few left the potential's cell as it was.", "In our tests the cohesive energies of 22 transition metals missed by 0.4 eV per atom on average, and a compound carries its elements' errors in proportion.", "The formation energy is relative to fcc Ag, trigonal Te and solid Br₂.", "r²SCAN+rVV10 puts Cu's and Ag's filled d levels too high, so such a compound's gap is typically 1 to 2 eV too narrow, and can close."], "caution": "Some of these results are doubtful; see the notes after them.", "values": {"formation_energy_eV_per_atom": -0.268, "energy_above_hull_meV_per_atom": 29, "cohesive_energy_eV_per_atom": 2.65, "band_gap_eV": 0.19, "gap_is_direct": false, "least_direct_gap_eV": 0.46, "density_g_per_cm3": 6.07, "volume_Å3_per_atom": 28.77, "magnetic_order": "none", "formation_energy_with_spin_orbit_eV_per_atom": -0.262, "band_gap_with_spin_orbit_eV": 0.14, "least_direct_gap_with_spin_orbit_eV": 0.34, "dimensions_of_bonding": 2, "is_polar": false, "nearest_neighbours_Å": {"Ag–Te": 2.67, "Ag–Br": 2.75}, "neighbours": {"Ag": "1 Te at 2.67 Å and 3 Br (2 at 2.75 and 1 at 2.76 Å) [AgTeBr₃, with angles of 92, 96, 120 and 130°]", "Te": "1 Ag at 2.67 Å and 2 Te at 2.85 Å", "Br": "3 Ag (2 at 2.75 and 1 at 2.76 Å)"}, "shortest_distances_of_other_pairs_Å": {"Ag–Ag": 3.83}, "lowest_mixture_of_other_formulas": [{"formula": "AgTe2Br", "space_group": "P2_1/c", "share_of_atoms": 0.667, "formation_energy_eV_per_atom": -0.227, "structure_is_by_analogy": true}, {"formula": "AgBr", "space_group": "Fm-3m", "share_of_atoms": 0.333, "formation_energy_eV_per_atom": -0.436, "structure_is_from": "the Materials Project"}], "energy_above_that_mixture_meV_per_atom": 29}, "structure": {"cell": {"a": 4.876, "b": 4.069, "c": 8.83, "beta": 99.8}, "sites": [["Ag", "2e", 0.1837, 0.25, 0.1712], ["Te", "2e", 0.6009, 0.25, 0.4104], ["Br", "2e", 0.2006, 0.25, 0.8604]], "relaxed_in": "r²SCAN+rVV10", "before_relaxation": {"source": "a calculated one from the Alexandria database", "space_group": "P2_1/m", "cell": {"a": 5.62, "b": 4.122, "c": 8.394, "beta": 98.77}, "sites": [["Ag", "2e", 0.1978, 0.25, 0.1712], ["Te", "2e", 0.5866, 0.25, 0.4024], ["Br", "2e", 0.1475, 0.25, 0.8386]]}}, "notes_on_the_results": {"notes": ["DFT reaches this structure both by itself and after a learned potential has taken the relaxation's first steps. No distortion of lower symmetry was looked for, except any that an order of spins or orbitals brings, so the crystal may be unstable against one.", "With a gap as narrow as this crystal's, r²SCAN+rVV10 can put the wrong valley lowest, as it does in Ge.", "Through its 1 Te and 3 Br, Ag shares edges with 2 Ag, and corners with 2 Ag (Ag–Br–Ag 96°).", "The strongest bonds, judged by their lengths, form layers, and the shortest contact between those is Te–Br at 3.40 Å.", "Another structure of this formula, one built by analogy with a form of CuTeBr, in space group Fddd, lies 4 meV per atom below the crystal, which counts as a tie, and its volume is about 6% larger.", "No lower state came from starting with parallel or opposed spins.", "The band gap is indirect, from the zone-boundary point k = (0.5, 0, 0) to a point near k = (0.18, 0, −0.44). The least direct gap lies at the zone-boundary point k = (0.5, 0, 0). Here k is in the reciprocal axes of the conventional cell.", "Spin–orbit coupling changes the gap by at most a third, and on average narrows the direct gaps by under a third of the least one, so the bands are taken not to be inverted by it."]}, "run_times": {"relaxation_and_ground_state": ["The learned potential PET-MAD, first guess at the structure, which DFT may not use (6 atoms): 10 s on 4 vCPUs (AMD EPYC).", "r²SCAN+rVV10 single point, 8 runs (6 atoms): from 8 s (60 k-points) to 29 s (256 k-points) on 4 vCPUs (Intel Xeon), summing to 2.0 min.", "r²SCAN+rVV10 relaxation, 3 runs (6 atoms): from 6 s (120 k-points, 2 steps) to 15 s (120 k-points, 12 steps) on 16 vCPUs (Intel Xeon), summing to 27 s.", "r²SCAN+rVV10 relaxation, 2 runs (6 atoms): 9 s (60 k-points, 2 steps) and 22 s (48 k-points, 9 steps) on 4 vCPUs (Intel Xeon).", "r²SCAN+rVV10 single point with band energies (6 atoms, 144 k-points, bands at 222 k-points): 7 s on 16 vCPUs (Intel Xeon).", "r²SCAN+rVV10 single point with band energies, 2 runs (6 atoms, 144 k-points): 13 s (bands at 28 k-points) and 14 s (bands at 11 k-points) on 4 vCPUs (Intel Xeon).", "r²SCAN+rVV10+SOC single point with band energies, 2 runs (6 atoms, 60 k-points): 11 s (bands at 14 k-points) and 14 s (with a search for the band edges over many further k-points) on 16 vCPUs (Intel Xeon).", "Together these used 28 vCPU-minutes."]}}